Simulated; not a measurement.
{"formula": "CaAgF4", "space_group": "I4_1/a", "property": "band gap and magnetic moments under pressure", "method": {"name": "r²SCAN, from cells of slightly less and more volume with the shape and atoms relaxed, at 0 K", "program": "dft", "known_error": "In our tests of r²SCAN on nine mostly stiff crystals without moments, the gap's dE/d ln V was on average 1.0 eV from the measured one and its dE/dP 7 meV per GPa, though a soft crystal's error per GPa can be many times that, and those tests say nothing of a magnet's slopes."}, "notes": ["The remaining notes are on the crystal's structure and ground state.", "r²SCAN can choose the wrong magnetic order, or give one to a crystal that really has none."], "caution": "Some of these results are doubtful; see the notes after them.", "values": {"gap_slope_with_pressure_meV_per_GPa": 0.4, "gap_slope_with_log_volume_eV": -0.02, "least_direct_gap_slope_with_log_volume_eV": -0.5, "log_moment_slope_with_log_volume": -0.13, "hydrostatic_bulk_modulus_GPa": 53.9}, "structure": {"origin_choice": 2, "cell": {"a": 5.746, "c": 9.853}, "sites": [["Ag", "4a", 0, 0.25, 0.125], ["Ca", "4b", 0, 0.25, 0.625], ["F", "16f", 0.1497, 0.073, 0.8292]], "relaxed_in": "r²SCAN", "starting_structure": "a calculated one from the Alexandria database"}, "ground_state": {"method": "r²SCAN", "program": "dft", "energy_above_hull_meV_per_atom": 86, "band_gap_eV": 1.29, "magnetic_order": "antiferromagnetic"}, "notes_on_the_results": {"notes": ["With 2% less and more volume (steps of 0.02 in ln V), and the shape and atoms relaxed, in the same magnetic order, the pressure changes by +1.12 and −1.04 GPa, which is a bulk modulus of 53.9 GPa. Each 1% of volume changes a by 0.07% and c by 0.86%.", "The r²SCAN gap changes by −1 meV when squeezed and by −1 meV when stretched, so dE/d ln V is −0.02 eV and dE/dP is 0.4 meV per GPa. The two sides differ, so that slope is rough.", "The least direct gap changes by +9 meV when squeezed and by −11 meV when stretched, so its dE/d ln V is −0.50 eV and its dE/dP is 9.2 meV per GPa.", "The integral of the spin density's size, which is 0.18 μB per atom, changes by +0.25% when squeezed and by −0.26% when stretched, so d ln m/d ln V is −0.13.", "A slope of under 1 eV in the volume is within the method's error, so even its sign is unsure.", "The remaining notes are on the crystal's structure and ground state.", "The crystal lies 86 meV per atom above another structure of this formula, one built by analogy with a form of CaCuF₄, in space group I4/mcm.", "Without a U, the gap in r²SCAN of a compound with moments on an open d shell can be several times too narrow."]}, "run_times": {"this_property": ["r²SCAN relaxation in a fixed cell, 5 runs (12 atoms, 245 k-points, spin-polarised): from 14 s (1 step) to 27 s (4 steps) on 16 vCPUs (Intel Xeon), summing to 1.8 min.", "r²SCAN single point with band energies, 3 runs (12 atoms, 245 k-points, bands at 45 k-points, spin-polarised): 10 to 19 s each on 16 vCPUs, summing to 48 s.", "Together these used 42 vCPU-minutes."]}}